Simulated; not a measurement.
{"formula": "CaCrO(AsO4)", "space_group": "C2/c", "property": "magnetic ground state among collinear orders", "method": {"name": "r²SCAN+U (U = 1 eV on Cr)", "program": "dft", "known_error": "On oxides and halides with a U in our tests, it told rightly whether a magnet has a net moment or is an antiferromagnet in 158 of 184, missed measured ordered moments by 0.3 μB on average, and gave an order to 10 of 11 that really have none. Its competing phases and elements may have used any of our builds. Put on one zero, their energies agreed within 0.13 meV per atom in nine of ten, but about one magnetic run in fifty ended in another state."}, "notes": ["The moments are spins alone, and a site's is that within a sphere whose radius is about 0.4 of its atom's shortest bond.", "In our tests on oxides, the gap in r²SCAN with a U missed measured ones by 0.5 eV on average, and was about as often too wide as too narrow."], "caution": "Some of these results are doubtful; see the notes after them.", "values": {"magnetic_order": "antiferromagnetic", "kind_of_order_is_decided_in_this_method": true, "net_moment_μB_per_formula_unit": 0.0, "site_moments_μB": {"Cr": [2.29, -2.29]}, "list_of_orders": [{"order": "the ground state's order (spins opposed in all of the Cr–Cr pairs at 3.53 Å and all at 5.54 Å)", "energy_meV_per_magnetic_atom": -27}, {"order": "spins opposed in all of the Cr–Cr pairs at 3.53 Å and half at 5.54 Å", "energy_meV_per_magnetic_atom": -26}, {"order": "spins opposed in all of the Cr–Cr pairs at 3.53 Å and none at 5.54 Å", "energy_meV_per_magnetic_atom": -25}, {"order": "spins opposed in half of the Cr–Cr pairs at 3.53 Å and none at 5.54 Å", "energy_meV_per_magnetic_atom": -12.9}, {"order": "parallel spins", "energy_meV_per_magnetic_atom": 0}]}, "structure": {"cell": {"a": 6.677, "b": 8.818, "c": 7.062, "beta": 113.59}, "sites": [["Ca", "4e", 0, 0.3224, 0.25], ["Cr", "4a", 0, 0, 0], ["As", "4e", 0, 0.681, 0.25], ["O", "4e", 0, 0.075, 0.25], ["O", "8f", 0.1094, 0.2115, 0.6162], ["O", "8f", 0.181, 0.4362, 0.9255]], "relaxed_in": "r²SCAN+U (U = 1 eV on Cr)", "starting_structure": "a calculated one from the Alexandria database"}, "ground_state": {"method": "r²SCAN+U", "program": "dft", "energy_above_hull_meV_per_atom": 45}, "notes_on_the_results": {"notes": ["By their coarse meshes of k-points, the list's energies can be several meV off.", "In a separate calculation of its elastic constants at 0 K, a strain lowered the structure's energy, so it came out mechanically unstable. These values are for it undistorted.", "Spins are opposed in all of the Cr–Cr pairs at 3.53 Å. The spins form alternating (1 0 −1) layers, 2.9 Å apart.", "This is the lowest state found from ten collinear starts. The list's distances and energies, per Cr, are from rougher runs with fewer k-points, on the structure relaxed from parallel spins. With the two compared states relaxed and with the full k-points, this state lies 30 meV per Cr below parallel spins. The list leaves out further states, from −12.8 up."]}}